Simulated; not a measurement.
{"formula": "SrNi2Sn2O7", "space_group": "I4/mmm", "property": "infrared spectrum", "method": {"name": "r²SCAN+U (U = 2.4 eV on Ni), from the harmonic vibrations at Γ and the Born charges, with those charges from Berry phases, and with the electronic permittivity in HSE06", "program": "dft", "known_error": "In our tests of r²SCAN on 200 measured infrared and Raman lines of 41 crystals, half of the frequencies were within 1.6% and nine in ten within 7%, soft ones worst, but no intensity was compared with a measurement; none of those tests was on a magnet."}, "notes": ["In our tests HSE06's electronic permittivity was 5% below the measured one in MnO, and 7 to 25% below PBEsol+U's in four oxides.", "By symmetry, the optical modes are 3A1g + 2B1g + 5Eg, seen in Raman spectra alone; 5A2u + 6Eu, seen in infrared spectra alone; and B2u, seen in neither.", "Only a few kinds of bond are examined in naming a mode's motion, so it may also stretch others.", "The magnetic order has less symmetry than the atoms, and the modes are averaged over its domains, so any splitting that it causes is left out.", "The lines are at their harmonic, transverse frequencies. Stability away from Γ wasn't calculated. Intensities are areas, averaged over directions and for a mole of the formula as it's written. A relative one has the largest as 100, and is null where symmetry forbids the line. Brackets give the direction of the field that is absorbed. Only the main shares of the kinetic energy are given.", "The values leave out spin–orbit coupling.", "The remaining notes are on the crystal's structure and ground state.", "In our tests on oxides of divalent Mn or Ni, the gap in r²SCAN with a U was mostly too narrow, by up to 1.8 eV.", "r²SCAN+U can choose the wrong magnetic order, or give one to a crystal that really has none."], "caution": "Some of these results are doubtful; see the notes after them.", "values": {"infrared_active_lines": 11, "strongest_line_cm-1": 432, "its_intensity_km_per_mol": 1974, "total_intensity_km_per_mol": 8167, "highest_polar_longitudinal_frequency_cm-1": 854, "lines": [{"frequency_cm-1": 73, "symmetry": "Eu (⊥ c)", "relative_intensity": 24, "raman_active": false, "kinetic_energy": "Sr 76%, O 16%"}, {"frequency_cm-1": 97, "symmetry": "A2u (∥ c)", "relative_intensity": 17, "raman_active": false, "kinetic_energy": "Sr 80%"}, {"frequency_cm-1": 113, "symmetry": "Eg", "relative_intensity": null, "raman_active": true, "kinetic_energy": "Sn 83%"}, {"frequency_cm-1": 158, "symmetry": "Eu (⊥ c)", "relative_intensity": 0, "raman_active": false, "kinetic_energy": "Ni 50%, O 26%, Sn 24%"}, {"frequency_cm-1": 175, "symmetry": "B1g", "relative_intensity": null, "raman_active": true, "kinetic_energy": "Ni 91%"}, {"frequency_cm-1": 191, "symmetry": "Eu (⊥ c)", "relative_intensity": 14, "raman_active": false, "kinetic_energy": "O 74%, Sn 17%"}, {"frequency_cm-1": 221, "symmetry": "Eg", "relative_intensity": null, "raman_active": true, "kinetic_energy": "Ni 52%, O 48%"}, {"frequency_cm-1": 226, "symmetry": "A1g", "relative_intensity": null, "raman_active": true, "kinetic_energy": "Sn 79%, O 21%"}, {"frequency_cm-1": 235, "symmetry": "A2u (∥ c)", "relative_intensity": 13, "raman_active": false, "kinetic_energy": "Ni 76%", "motion": "stretches Ni–O"}, {"frequency_cm-1": 254, "symmetry": "B1g", "relative_intensity": null, "raman_active": true, "kinetic_energy": "O 91%", "motion": "stretches Ni–O"}, {"frequency_cm-1": 257, "symmetry": "Eu (⊥ c)", "relative_intensity": 57, "raman_active": false, "kinetic_energy": "O 86%"}, {"frequency_cm-1": 265, "symmetry": "B2u", "relative_intensity": null, "raman_active": false, "kinetic_energy": "O 100%", "motion": "stretches Ni–O"}, {"frequency_cm-1": 273, "symmetry": "Eg", "relative_intensity": null, "raman_active": true, "kinetic_energy": "O 52%, Ni 36%"}, {"frequency_cm-1": 283, "symmetry": "A2u (∥ c)", "relative_intensity": 53, "raman_active": false, "kinetic_energy": "O 67%, Sn 31%"}, {"frequency_cm-1": 418, "symmetry": "A1g", "relative_intensity": null, "raman_active": true, "kinetic_energy": "O 91%", "motion": "stretches Ni–O"}, {"frequency_cm-1": 432, "symmetry": "Eu (⊥ c)", "relative_intensity": 100, "raman_active": false, "kinetic_energy": "O 83%, Ni 16%", "motion": "stretches Ni–O"}, {"frequency_cm-1": 471, "symmetry": "Eg", "relative_intensity": null, "raman_active": true, "kinetic_energy": "O 91%", "motion": "stretches Ni–O"}, {"frequency_cm-1": 571, "symmetry": "A1g", "relative_intensity": null, "raman_active": true, "kinetic_energy": "O 88%", "motion": "stretches Sn–O"}, {"frequency_cm-1": 577, "symmetry": "A2u (∥ c)", "relative_intensity": 14, "raman_active": false, "kinetic_energy": "O 93%", "motion": "stretches Sn–O"}, {"frequency_cm-1": 644, "symmetry": "Eu (⊥ c)", "relative_intensity": 90, "raman_active": false, "kinetic_energy": "O 95%", "motion": "stretches Sn–O"}, {"frequency_cm-1": 646, "symmetry": "Eg", "relative_intensity": null, "raman_active": true, "kinetic_energy": "O 95%", "motion": "stretches Sn–O"}, {"frequency_cm-1": 808, "symmetry": "A2u (∥ c)", "relative_intensity": 31, "raman_active": false, "kinetic_energy": "O 96%", "motion": "stretches Sn–O"}]}, "structure": {"cell": {"a": 4.121, "c": 16.826}, "sites": [["Sr", "2a", 0, 0, 0], ["Ni", "4d", 0, 0.5, 0.25], ["Sn", "4e", 0, 0, 0.3818], ["O", "2b", 0, 0, 0.5], ["O", "4e", 0, 0, 0.2603], ["O", "8g", 0, 0.5, 0.1208]], "relaxed_in": "r²SCAN+U (U = 2.4 eV on Ni)", "starting_structure": "a calculated one from the Alexandria database"}, "ground_state": {"method": "r²SCAN+U", "program": "dft", "energy_above_hull_meV_per_atom": 73, "magnetic_order": "antiferromagnetic"}, "notes_on_the_results": {"notes": ["The second strongest line, at 644 cm⁻¹, is 90% as strong as the strongest, so a small error could make them change places.", "The Born charges, as means over directions and each element's atoms, are 2.61 for Sr, 2.06 for Ni, 4.26 for Sn and −2.18 for O. A line's dipole needn't follow from the mean Born charges, since their principal values run from −3.51 to −1.44 for O."]}, "run_times": {"this_property": ["r²SCAN+U finite-difference Γ-point phonons with their ground state (24 atoms, 75 k-points, spin-polarised): 3.3 min on 16 vCPUs (AMD EPYC).", "r²SCAN+U single point with Berry-phase polarisation, 16 runs (24 atoms, 5×5×5 k-mesh, spin-polarised): 10 to 87 s each on 16 vCPUs, summing to 11 min.", "HSE06 single point (24 atoms, 3×3×3 k-mesh, spin-polarised): 29 s on 16 vCPUs (AMD EPYC).", "HSE06 DFPT permittivity and Born charges with their ground state (24 atoms, 3×3×3 k-mesh, further k-points of its own for the field's response, spin-polarised): 10 min on 32 vCPUs (Intel Xeon).", "Together these used 9.3 vCPU-hours."]}}